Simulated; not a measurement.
{"formula": "Cu2WSe4", "space_group": "I-42m", "property": "electronic permittivity and Born charges", "method": {"name": "HSE06 perturbation theory, with the ions held, on the structure from r²SCAN+rVV10", "program": "dft", "known_error": "In our tests of HSE06 on 19 crystals without moments, the electronic permittivity was typically 2% from the measured one, and at worst 35% too low."}, "notes": ["Those differ slightly, which adds to the error of any difference between the runs, and can by itself fail a check.", "The indices and the reflectance, at normal incidence, hold well below the gap and above the vibrations, and the polarisability is by Clausius and Mossotti's relation. A single permittivity is a mean over directions, and the single index and the reflectance follow from the mean electronic permittivity. The principal indices are listed lowest first, and the birefringence is their spread.", "Tensors have x along a and y in the plane of a and b, and a Born tensor is that of the atom at its site's listed position, with a row for each direction of the field.", "The structure's stability wasn't tested in HSE06.", "The values leave out spin–orbit coupling.", "The remaining notes are on the crystal's structure and ground state.", "r²SCAN+rVV10 puts Cu's and Ag's filled d levels too high, so such a compound's gap is typically 0.6 to 1.1 eV too narrow, and can close."], "caution": "Some of these results are doubtful; see the notes after them.", "values": {"electronic_permittivity": 6.67, "refractive_index": 2.58, "principal_refractive_indices": [2.37, 2.682, 2.682], "birefringence": 0.311, "reflectance_below_the_gap": 0.195, "electronic_polarisability_Å3_per_formula_unit": 25.7, "electronic_permittivity_tensor": [[7.19, 0, 0], [0, 7.19, 0], [0, 0, 5.62]], "born_charges_e": [{"site": "Cu", "mean": 0.13, "tensor": [[0.35, 0, 0], [0, -0.17, 0], [0, 0, 0.19]]}, {"site": "W", "mean": 2.07, "tensor": [[2.52, 0, 0], [0, 2.52, 0], [0, 0, 1.18]]}, {"site": "Se", "mean": -0.58, "tensor": [[-0.68, -0.5, -0.88], [-0.5, -0.68, -0.88], [-0.48, -0.48, -0.39]]}]}, "structure": {"cell": {"a": 5.517, "c": 10.797}, "sites": [["Cu", "4c", 0, 0.5, 0], ["W", "2a", 0, 0, 0], ["Se", "8i", 0.2433, 0.2433, 0.1305]], "relaxed_in": "r²SCAN+rVV10", "starting_structure": "a calculated one from the Materials Project"}, "ground_state": {"method": "r²SCAN+rVV10", "program": "dft", "energy_above_hull_meV_per_atom": 6, "magnetic_order": "none"}, "notes_on_the_results": {"notes": ["The field's first k-mesh was too coarse, so HSE06's response is from a finer one.", "Where the gap without exact exchange is narrow or closed, as it is here, HSE06's electronic permittivity can be far off."]}, "run_times": {"this_property": ["HSE06 single point (7 atoms, 32 k-points): 13 s on 16 vCPUs (AMD EPYC).", "HSE06 DFPT permittivity and Born charges with their ground state (7 atoms, 32 k-points): 7.2 min on 16 vCPUs (AMD EPYC).", "r²SCAN DFPT permittivity and Born charges with their ground state (7 atoms, 32 k-points): 1.9 min on 4 vCPUs (AMD EPYC).", "r²SCAN DFPT permittivity and Born charges with their ground state (7 atoms, 5×5×5 k-mesh, further k-points of its own for the field's response): 23 s on 4 vCPUs (AMD EPYC 9R45).", "HSE06 DFPT permittivity and Born charges with their ground state (7 atoms, 5×5×5 k-mesh, further k-points of its own for the field's response): 66 s on 32 vCPUs (AMD EPYC).", "Together these used 2.7 vCPU-hours."]}}